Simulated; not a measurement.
{"formula": "Ga2SnGeS6", "space_group": "Fdd2", "property": "relaxed structure and ground state", "method": {"name": "revPBE+D3", "program": "dft", "in_general": "The crystal is relaxed with density functional theory in a plane-wave PAW code, using revPBE+D3, with spin. That is revPBE, a GGA functional, with the D3(BJ) correction for dispersion forces. DFT starts from a learned potential's guess (PET-MAD or PET-OMat) where that lies near the starting structure, and from the starting structure too where the guess goes far. A few collinear magnetic orders are tried wherever a moment survives, and the relaxation keeps the starting symmetry unless such an order lowers it. All this is at 0 K, for perfectly ordered crystals, without zero-point energy, spin–orbit coupling or a Hubbard U."}, "caution": "Some of these results are doubtful; see the notes after them.", "values": {"volume_Å3_per_atom": 23.02, "density_g_per_cm3": 3.77, "formation_energy_eV_per_atom": -0.548, "band_gap_eV": 1.59, "least_direct_gap_eV": 1.59, "magnetic_order": "none"}, "structure": {"cell": {"a": 7.163, "b": 44.973, "c": 11.434}, "sites": [["Ga", "16b", 0.0124, 0.1854, 0], ["Ga", "16b", 0.0158, 0.1338, 0.2282], ["Sn", "16b", 0.0346, 0.327, 0.1376], ["Ge", "8a", 0, 0, 0.3164], ["Ge", "8a", 0, 0, 0.7978], ["S", "16b", -0.0077, 0.0405, 0.2057], ["S", "16b", 0.0231, 0.3692, 0.9244], ["S", "16b", -0.0046, 0.1436, 0.8926], ["S", "16b", 0.0112, 0.2543, 0.1826], ["S", "16b", 0.0177, 0.0393, 0.679], ["S", "16b", 0.0822, 0.1822, 0.1935]], "relaxed_in": "revPBE+D3", "starting_structure": "a calculated one from the Materials Project", "before_relaxation": {"space_group": "Fdd2", "cell": {"a": 7.259, "b": 45.747, "c": 12.06}, "sites": [["Ga", "16b", 0.0099, 0.183, 0], ["Ga", "16b", 0.0344, 0.1339, 0.2278], ["Sn", "16b", 0.0325, 0.3236, 0.0823], ["Ge", "8a", 0, 0, 0.3041], ["Ge", "8a", 0, 0, 0.7956], ["S", "16b", 0.0023, 0.0402, 0.2004], ["S", "16b", 0.0024, 0.3684, 0.9187], ["S", "16b", 0.0046, 0.1435, 0.8942], ["S", "16b", 0.0065, 0.2548, 0.1655], ["S", "16b", 0.0135, 0.0392, 0.6837], ["S", "16b", 0.0911, 0.1813, 0.1804]]}}, "notes_on_the_results": {"notes": ["Relaxed Ga₂SnGeS₆: space group Fdd2, 40 atoms in the primitive cell, 23.02 Å³ per atom, 3.77 g/cm³", "Neighbours: Ga1 and Ga2 have 4 S at 2.25 to 2.30 Å [GaS₄ tetrahedron, angles 98 to 119°]. Sn has 8 S at 2.85 to 3.38 Å. Ge1 and Ge2 have 4 S at 2.22 to 2.31 Å [GeS₄ tetrahedron, angles 96 to 121°]. S1 and S5 have 1 Ge at 2.22 to 2.23 Å, 1 Ga at 2.27 to 2.30 Å (Ge–S–Ga 98 to 104°) and 1 Sn at 3.25 to 3.31 Å. S2 and S3 have 2 Ga at 2.25 to 2.28 Å (100 to 105° apart) and 2 Sn at 3.09 to 3.38 Å. S4 has 2 Ge at 2.30 and 2.31 Å (102° apart) and 1 Sn at 3.31 Å. S6 has 2 Ga at 2.26 and 2.27 Å (101° apart) and 1 Sn at 2.85 Å. The shortest Ga–Ge distance is 3.41 Å, Ga–Ga 3.47 Å, Ge–Ge 3.59 Å, Ga–Sn 3.65 Å and Sn–Ge 3.93 Å.", "DFT ends in this structure both from the starting structure and from a learned potential's guess.", "Formation energy: −0.548 eV per atom, from α-Ga (space group Cmce), white Sn (space group I4_1/amd; revPBE+D3 puts this form 96 meV per atom lower than grey Sn), Ge (space group Fd-3m) and orthorhombic S₈ (space group Fddd).", "D3's coefficients for Sn aren't steady in this crystal. As its lengths go from 85% to 102%, their change moves D3's energy by 25 meV per atom, by the program s-dftd3. In our tests of HSE06+D3, crystals in which it moved by over 8 meV per atom typically came out 2% larger in volume than in r²SCAN+rVV10, and others 3% smaller. So this cell and its energy may be false.", "Magnetism: no moments survive from a start with parallel spins.", "Band gap (revPBE+D3): 1.59 eV, direct, at Γ. The conduction bands are as low at the zone-boundary point k = (0, 1, 0), to within 0.01 eV. Here k is in the reciprocal axes of the conventional cell."], "on_the_method": {"caveats": ["D3's coefficients for Sn aren't steady in this crystal. As its lengths go from 85% to 102%, their change moves D3's energy by 25 meV per atom, by the program s-dftd3. In our tests of HSE06+D3, crystals in which it moved by over 8 meV per atom typically came out 2% larger in volume than in r²SCAN+rVV10, and others 3% smaller. So this cell and its energy may be false.", "D3's coefficients change steeply with this crystal's size, which may have given it a false cell, energy, modulus or magnetic order."]}}, "run_times": {"this_calculation": ["The learned potential PET-MAD, first guess at the structure, which DFT may not use (40 atoms): 12 s on 4 vCPUs (Intel Xeon).", "revPBE+D3 single point, 2 runs (40 atoms, 15 k-points, spin-polarised): 2.5 min each on 4 vCPUs (Intel Xeon).", "revPBE+D3 single point (40 atoms, 45 k-points): 21 s on 16 vCPUs (Intel Xeon).", "revPBE+D3 relaxation, 2 runs (40 atoms, 15 k-points): 34 s (12 steps) and 56 s (10 steps) on 16 vCPUs.", "revPBE+D3 single point with band energies, 2 runs (40 atoms, 15 k-points): 13 s (bands at 8 k-points) and 33 s (bands at 36 k-points) on 16 vCPUs.", "s-dftd3, D3 dispersion energies at several volumes (40 atoms): 1 s on 4 vCPUs (AMD EPYC).", "Together these used 63 vCPU-minutes."]}}